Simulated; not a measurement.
{"formula": "MnPd4Au4", "space_group": "I4/mmm", "property": "magnetic moments under pressure", "method": {"name": "r²SCAN, from cells of slightly less and more volume with the shape and atoms relaxed, at 0 K", "program": "dft", "known_error": "In our tests of r²SCAN on three strongly magnetic metals, the net moment's fall with pressure was within 12% of the measured one in two of them, but three times too small in YFe₂, and in 29 crystals whose d ln m/d ln V was 1 or more, another meta-GGA found no magnetic order in half, and typically differed by a factor of two in the rest."}, "notes": ["The values leave out spin–orbit coupling.", "The remaining notes are on the crystal's structure and ground state.", "r²SCAN can give a metal moments that are too large, or that the real one lacks, and can choose the wrong order."], "values": {"log_moment_slope_with_log_volume": 0.12, "hydrostatic_bulk_modulus_GPa": 161}, "structure": {"cell": {"a": 8.529, "c": 3.963}, "sites": [["Mn", "2a", 0, 0, 0], ["Pd", "8h", 0.3366, 0.3366, 0], ["Au", "8i", 0.3268, 0, 0]], "relaxed_in": "r²SCAN", "starting_structure": "a calculated one from the Alexandria database"}, "ground_state": {"method": "r²SCAN", "program": "dft", "energy_above_hull_meV_per_atom": 4, "magnetic_order": "ferromagnetic"}, "notes_on_the_results": {"notes": ["With 2% less and more volume (steps of 0.02 in ln V), and the shape and atoms relaxed, in the same magnetic order, the pressure changes by +3.39 and −3.03 GPa, which is a bulk modulus of 161 GPa. Each 1% of volume changes a by 0.35% and c by 0.29%.", "The integral of the spin density's size, which is 0.56 μB per atom, changes by −0.23% when squeezed and by +0.25% when stretched, so d ln m/d ln V is 0.12. The net moment changes by −0.014 and +0.016 μB per formula unit."]}, "run_times": {"this_property": ["r²SCAN relaxation in a fixed cell, 7 runs (9 atoms, 648 k-points, spin-polarised): from 12 s to 41 s (both of those: 2 steps) on 16 vCPUs, summing to 2.5 min."]}}